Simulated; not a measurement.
{"formula": "ScRu2In", "space_group": "Fm-3m", "property": "optical response and colour of a metal", "method": {"name": "r²SCAN", "program": "dft", "known_error": "In our tests on 21 metals, its reflectance near 633 nm missed the measured one by 4 percentage points in the median, but by 19 to 28 in copper, TiN and AuAl₂, and in an earlier test by 38 in VN."}, "notes": ["The spectrum is that of independent particles, without local fields or spin–orbit coupling. The free electrons' damping isn't calculated, but taken as 0.1 eV. The transitions between bands are smeared by 0.1 eV, and their lifetimes, which would smooth peaks and dips, are left out.", "A reflectance is a flat surface's at normal incidence, and the colour is that of its mirror reflection in daylight. They and ε are means over polarisations. The film is free-standing and has that mean ε, and the sunlight is AM1.5G. The sphere is far smaller than the wavelength, and a value for a range is a mean over photon energy. The dip is the lowest clear local minimum from 390 to 750 nm, and its place is only rough.", "These are the figures of the magnetic order that is given, and can change much with that order. The plasma energy and colour can be far off if the moments are false.", "The lowest plasmon is taken as the first energy at which ε₁ rises through zero with an ε₂ under 2, or under 5 if that zero is sharp. The strongest peak of energy loss can lie far higher. Over 8 eV ε₁ often grazes zero, so the plasmon can be many eV wide, and another zero could have counted. Its energy hasn't been tested against measurement."], "caution": "The crystal's structure or ground state is in some doubt; see the notes after the results.", "structure": {"cell": {"a": 6.403}, "sites": [["Sc", "4a", 0, 0, 0], ["Ru", "8c", 0.25, 0.25, 0.25], ["In", "4b", 0.5, 0.5, 0.5]], "relaxed_in": "r²SCAN", "starting_structure": "a calculated one from the Alexandria database"}, "values": {"unscreened_plasma_energy_of_free_electrons_eV": 4.99, "lowest_plasmon_eV": 8.62, "interband_onset_eV": null, "reflectance_percent": {"450 nm": 40, "550 nm": 43, "633 nm": 37, "650 nm": 34}, "permittivity_at_633_nm": {"ε1": 4.0, "ε2": 9.9}, "dip_in_reflectance": {"wavelength_nm": 490, "reflectance_percent": 30}, "interband_ε2": {"0.5 eV": 113, "0.75 eV": 47, "1 eV": 34, "1.25 eV": 18, "1.5 eV": 8.4, "2 eV": 11, "3 eV": 18, "5 eV": 7.6}, "colour_CIELAB": {"L*": 69, "a*": 3, "b*": 2, "C*": 3}, "sunlight_absorbed_by_an_opaque_piece_percent": 41, "daylight_through_a_10_nm_film_percent": 39, "absorption_of_a_small_sphere_in_water_um2_per_um3": {"400 to 700 nm": 15, "700 to 1350 nm": 8.5}, "mean_interband_ε2_from_800_to_2500_nm": 36}, "ground_state": {"method": "r²SCAN", "program": "dft", "energy_above_hull_meV_per_atom": 78, "magnetic_order": "ferromagnetic", "kind_of_order_is_decided_in_this_method": false}, "notes_on_the_results": {"notes": ["The mean ε₁ first rises through zero at 1.81 eV, but with an ε₂ of 6.5 that is too damped to count as a plasmon. The lowest zero that is sharp, or has little loss, is the plasmon at 8.62 eV.", "Up to 8 eV, the mean ε₂ of the transitions between bands has local peaks of 13 at 2.1 eV, 19 at 3.4 eV and 21 at 4.3 eV. It is already over 1 at 0.3 eV, the lowest energy that is looked at, so no onset is given. A clear window, in which it stays under 1 just above the plasmon, is looked for only where the plasmon lies under 5 eV.", "Between 0.5 and 5 eV, a small sphere of it in water absorbs with its most prominent peak at 1.73 eV, where its cross-section for each volume is 31 μm² per μm³ and ε is −3.4 + 5.9i. By 5 eV that cross-section has risen further, to 65. The sphere's plasmon needs ε₁ near −3.5 and a small ε₂.", "The remaining notes are on the crystal's structure and ground state.", "The magnetic order is undecided, since the lowest states are too close to rank with confidence. DFT often gives a metal weak moments that the real one lacks, so this one's may not be real."]}, "run_times": {"this_property": ["r²SCAN single point with independent-particle optics (4 atoms, 15×15×15 k-mesh, 65 bands, k·p interpolation between the k-points, spin-polarised): 92 s on 4 vCPUs (Intel Xeon)."]}}